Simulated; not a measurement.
{"formula": "AcScF6", "space_group": "R-3", "property": "point defect", "of": {"defect": "Hf on Ac's site"}, "method": {"name": "r²SCAN supercell at one k-point, searched from several starting structures in PBEsol, corrected for its size, and set against HSE06's band edges", "program": "VASP 6.6.1, with our DFT code for the band edges and the permittivity, and pydefect 0.10.1 for the correction", "known_error": "Twenty donors' levels were 0.15 eV from measured ones on average, but the seven deeper than 0.1 eV were 0.4 off and the worst 1.4; formation energies were 0.5 eV off for Schottky and Frenkel pairs, nearly all in halides, and a like calculation of neutral oxygen vacancies was 0.8 eV off."}, "notes": ["Charges from +1 to −3 were calculated, in a supercell of 48 atoms whose images lie 10.6 Å apart. There, at one mean-value k-point, away from Γ, VASP relaxed 16 defect structures with PBEsol, and then, with r²SCAN, the best at each charge that the defect held. A relaxation stops, often at its first step in the second functional, once it is predicted to gain under 4 meV more in the first or 8 meV in the second, and that gain is counted. One that runs out of steps may have up to 50 meV left. The size correction (after Kumagai and Oba) uses a static permittivity of 6.7 to 7.2 by axis.", "The band edges are HSE06's, by our DFT code, 9.0 eV apart. Aligned by the mean electrostatic potential, HSE06's valence-band top lies 1.04 eV below r²SCAN's, and its conduction-band bottom 0.19 eV above r²SCAN's, whose gap is 7.80 eV with the supercell's settings. These values leave out spin–orbit coupling, which narrows the ground state's gap by 0.09 eV. Unless it is said below, a deep level stays put while those edges move, so its depth changes by that edge's shift.", "Each charge's spin was chosen at a k-point that splits degenerate levels, and in PBEsol unless another came close there, so a higher one may be the true one. Only the nearest neighbours are listed, so longer bonds may be left out.", "The remaining notes are on the crystal's structure and ground state.", "The gap of a halide in r²SCAN is typically 25 to 35% too narrow, by our tests."], "caution": "Some of these results are doubtful; see the notes after them.", "structure": {"cell": {"a": 6.074, "c": 15.434}, "sites": [["Sc", "3a", 0, 0, 0], ["Ac", "3b", 0, 0, 0.5], ["F", "18f", 0.0327, 0.4415, 0.7424]], "relaxed_in": "r²SCAN", "starting_structure": "a calculated one from the Alexandria database"}, "values": {"stable_charges": null, "transition_levels": null, "formation_energy_with_fermi_level_at_valence_band_top_eV": null, "formation_energy_with_fermi_level_in_mid_gap_eV": null}, "ground_state": {"method": "r²SCAN", "program": "our DFT code", "energy_above_hull_meV_per_atom": 115, "magnetic_order": "none"}, "notes_on_the_results": {"notes": ["The defect's levels aren't settled, since at a charge of +1, 0, −2 and −3 the whole cell rearranged. Started from the same rearrangement, the perfect supercell gains nothing that matters in PBEsol, so the rearrangement is the defect's own, and reaches too far for this cell.", "The study goes on without counting those runs of the defect, so none of the numbers below is settled. That leaves no calculated state at a charge of +1, 0, −2 and −3, though one there may be stable. It may lie far lower, so any formation energy below may be far too high, and any charge beyond those that were calculated is a guess. As the Fermi level rises through the gap, the defect's charge goes from 0 to −1. (0/−1) isn't settled: at a charge of 0, a state that holds its hole may be missing. It isn't known whether the defect can turn positive.", "At a charge of −1, with two unpaired electrons and 31% of the atoms' spin on one Hf, it has 6 F at 2.07 Å, where Ac had 6 F at 2.42 Å.", "Formation energy, not settled: 4.86 eV with the Fermi level in mid-gap (9.13 eV or less at the valence-band top and 0.34 eV at the conduction-band bottom), under the conditions of growth that favour the defect most, with chemical potentials, counted from the elements at 0 K, of 0.00 eV for Hf and −2.98 eV for Ac, in equilibrium with elemental Hf, solid AcF₃ (structure by analogy) and solid AcHfF₇ from our own calculations. These energies put the crystal 115 meV per atom above its competing phases of other formulas, so it is taken as level with them, which narrows the chemical potentials' range or fixes them.", "At a charge of +1, 0, −1, −2 and −3 at least one starting structure didn't settle, or rearranged the whole cell, and is left out. Where Hf has a partly filled d or f shell, its levels are less sure, since r²SCAN misplaces such a shell.", "These further numbers aren't settled. States at a charge of +1, 0, −2 and −3 aren't counted, since the whole cell rearranged. If they are counted, then by r²SCAN's own states, at +1, 0, −1, −2 and −3, (+1/0) lies 0.75 eV below the conduction-band bottom, (0/−2) lies 0.41 eV below the conduction-band bottom, the metastable (0/−1) lies 0.28 eV below the conduction-band bottom and the uncounted state at a charge of −3 misses being stable by 0.44 eV. The formation energy in mid-gap is then −3.15 eV, under the conditions of growth that favour the defect most."]}, "run_times": {"this_property": ["Our DFT code, r²SCAN single point (8 atoms, 4×4×4 k-mesh): 4 s on 4 vCPUs (AMD EPYC).", "Our DFT code, HSE06 single point with band energies (8 atoms, 3×3×3 k-mesh, bands at 4 k-points): 77 s on 16 vCPUs (Intel Xeon).", "Our DFT code, r²SCAN single point with band energies (8 atoms, 5×5×5 k-mesh, bands at 4 k-points): 10 s on 4 vCPUs (AMD EPYC).", "Our DFT code, r²SCAN DFPT Γ-point phonons, permittivity and Born charges with their ground state (8 atoms, 4×4×4 k-mesh): 92 s on 16 vCPUs (Intel Xeon).", "pydefect, finite-size charge corrections, 18 runs: 2 to 3 s each on 4 vCPUs, summing to 41 s.", "Its runs, timed or not, include those on the perfect crystal, and any on an element, but not those behind its hull of competing phases."]}}